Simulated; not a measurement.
{"formula": "K6CoF8", "space_group": "R-3m", "property": "electric field gradients and quadrupole couplings", "method": {"name": "r²SCAN+U (U = 2.3 eV on Co)", "program": "dft", "known_error": "In our tests on 74 crystals, none a known magnet or with a U, 83 quadrupole couplings lay typically 10% from the measured ones, but small ones can be far off, and in four salts with nearly degenerate d orbitals Fe's Mössbauer splittings were mostly 1.6 to 3 times too large."}, "notes": ["The gradients are for atoms at rest. Vzz is the tensor's principal value of largest size. A coupling is the size of eQVzz/h, for the isotope's tabulated quadrupole moment Q (Stone, IAEA, INDC(NDS)-0833, 2021). A site's number counts its element's sites in the structure's order.", "The gradients are those of the magnetic state, whose order, uneven filling of the orbitals or slight distortion can give a site a gradient or an asymmetry that the structure's symmetry forbids. Where it makes a site's atoms differ, the largest is given. An NQR line leaves out the hyperfine field of that order, which would split it.", "The remaining notes are on the crystal's structure and ground state.", "In our tests on five chlorides and bromides, the gap in r²SCAN with a U was up to 1.5 eV too narrow. We have tested no fluoride, whose gap may be several eV too narrow.", "r²SCAN+U can choose the wrong magnetic order, or give one to a crystal that really has none.", "With a U, an order of the d orbitals can distort a crystal far more than it really does."], "caution": "The crystal's structure or ground state is in some doubt; see the notes after the results.", "values": {"sites": {"K1": {"Vzz_1e21_V_per_m2": 2.93, "asymmetry": 0.61, "Vzz_axis": "at right angles to c", "isotope": "39K", "quadrupole_coupling_size_MHz": 4.28, "highest_NQR_line_MHz": 2.27}, "K2": {"Vzz_1e21_V_per_m2": 2.96, "asymmetry": 0.67, "Vzz_axis": "at 89° to its shortest bond (to F)", "isotope": "39K", "quadrupole_coupling_size_MHz": 4.32, "highest_NQR_line_MHz": 2.32}, "Co": {"Vzz_1e21_V_per_m2": 9.11, "asymmetry": 0.0, "isotope": "59Co", "quadrupole_coupling_size_MHz": 92.5, "highest_NQR_line_MHz": 19.8}, "F1": {"Vzz_1e21_V_per_m2": 0.0}, "F2": {"Vzz_1e21_V_per_m2": 4.86, "asymmetry": 0.15}}}, "structure": {"cell": {"a": 7.375, "c": 17.991}, "sites": [["K", "9d", 0.5, 0, 0.5], ["K", "9e", 0.5, 0, 0], ["Co", "3a", 0, 0, 0], ["F", "6c", 0, 0, 0.2498], ["F", "18h", 0.1338, 0.8662, 0.0666]], "relaxed_in": "r²SCAN+U (U = 2.3 eV on Co)", "starting_structure": "a calculated one, made by putting other elements into a structure from the Materials Project or the Crystallography Open Database and relaxing it with the learned potential PET-OMat"}, "ground_state": {"method": "r²SCAN+U", "program": "dft", "energy_above_hull_meV_per_atom": 26, "magnetic_order": "ferromagnetic", "kind_of_order_is_decided_in_this_method": false}, "notes_on_the_results": {"notes": ["At F1, Vzz is under 0.005 in size, and is counted as zero.", "The remaining notes are on the crystal's structure and ground state.", "The crystal's structure is within 0.1 Å of space group Fm-3m.", "The crystal's relaxation began in space group Fm-3m with 15 atoms in the primitive cell, and didn't keep that symmetry.", "The magnetic order is undecided, since the lowest states are too close to rank with confidence. The spins lie 7.4 Å or more apart and hardly couple, so they would be paramagnetic at all but the lowest temperatures.", "The electrons with a U may settle in several states, and this is the lowest that a search found in this cell."]}, "run_times": {"this_property": ["r²SCAN+U single point with electric field gradients (15 atoms, 6×6×6 k-mesh, spin-polarised): 23 s on 16 vCPUs (Intel Xeon)."]}}